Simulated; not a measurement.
{"formula": "Rh2TiSn", "space_group": "I4/mmm", "property": "relaxed structure and ground state", "method": {"name": "B3LYP", "program": "dft", "in_general": "The crystal is relaxed with density functional theory in a plane-wave PAW code, using B3LYP, a hybrid functional that was fitted to molecules, with a fifth of exact exchange, with spin. DFT starts from a learned potential's guess (PET-MAD or PET-OMat) where that lies near the starting structure, and from the starting structure too where the guess goes far. A few collinear magnetic orders are tried wherever a moment survives, and the relaxation keeps the starting symmetry unless such an order lowers it. All this is at 0 K, for perfectly ordered crystals, without zero-point energy, spin–orbit coupling, a Hubbard U or long-range dispersion forces. Here r²SCAN relaxes each crystal first and searches its magnetic orders. B3LYP then relaxes it again on a coarser k-mesh, and its energy is corrected to the usual mesh by the change that r²SCAN shows between the two. In HSE06, where we tested it, that leaves an error of about 2 meV per atom in an insulator, and up to 20 in a metal. Where both functionals give a crystal no moments and a gap of over 0.15 eV, and r²SCAN shows that the coarser mesh displaces its structure, that is corrected in the same way."}, "notes": ["B3LYP began from r²SCAN's result, and ran on a coarser k-mesh. Its energy is corrected to the usual mesh by the change that r²SCAN shows between the two, which in a metal leaves it uncertain by 5 to 20 meV per atom."], "structure": {"cell": {"a": 4.17, "c": 7.35}, "sites": [["Rh", "4d", 0, 0.5, 0.25], ["Ti", "2a", 0, 0, 0], ["Sn", "2b", 0, 0, 0.5]], "relaxed_in": "B3LYP", "starting_structure": "a calculated one from the Open Quantum Materials Database", "before_relaxation": {"space_group": "I4/mmm", "cell": {"a": 4.146, "c": 7.364}, "sites": [["Rh", "4d", 0, 0.5, 0.25], ["Ti", "2a", 0, 0, 0], ["Sn", "2b", 0, 0, 0.5]]}}, "values": {"volume_Å3_per_atom": 15.97, "density_g_per_cm3": 9.68, "band_gap_eV": 0.0, "magnetic_order": "none"}, "notes_on_the_results": {"notes": ["Relaxed Rh₂TiSn: space group I4/mmm, 4 atoms in the primitive cell, 15.97 Å³ per atom, 9.68 g/cm³", "Neighbours: Rh has 4 Ti at 2.78 Å, 4 Sn at 2.78 Å and 4 Rh at 2.95 Å [cuboctahedron]. Ti has 8 Rh at 2.78 Å and 4 Sn at 2.95 Å [cuboctahedron]. Sn has 8 Rh at 2.78 Å and 4 Ti at 2.95 Å [cuboctahedron].", "Formation energy: −0.855 eV per atom, from fcc Rh (space group Fm-3m), hcp Ti (space group P6_3/mmc) and grey Sn (space group Fd-3m).", "Magnetism: no moments. No lower state with moments came from a search in r²SCAN, or from a start with high spins in B3LYP.", "r²SCAN had relaxed the crystal to 15.51 Å³ per atom.", "Band gap (B3LYP): none, so it is a metal."]}, "run_times": {"this_calculation": ["The learned potential PET-MAD, first guess at the structure, which DFT may not use (4 atoms): 10 s on 4 vCPUs (Intel Xeon).", "r²SCAN single point, 10 runs: from 6 s (4 atoms, 600 k-points, light settings) to 20 s (8 atoms, 300 k-points, spin-polarised, light settings) on 4 vCPUs (Intel Xeon), summing to 99 s.", "r²SCAN relaxation (4 atoms, 600 k-points, 6 steps): 10 s on 4 vCPUs (Intel Xeon).", "r²SCAN relaxation (4 atoms, 3,456 k-points, 5 steps): 8 s on 16 vCPUs (AMD EPYC).", "B3LYP single point, 3 runs (4 atoms, 432 k-points): from 62 s to 1.8 min (spin-polarised) on 16 vCPUs, summing to 4.0 min.", "B3LYP relaxation (4 atoms, 432 k-points, 5 steps): 3.7 min on 16 vCPUs (AMD EPYC).", "Together these used 2.2 vCPU-hours."]}}